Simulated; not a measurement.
{"formula": "Th9PaO20", "space_group": "P-1", "property": "electric field gradients and quadrupole couplings", "method": {"name": "r²SCAN", "program": "dft", "known_error": "In our tests on 74 crystals, none a known magnet or with a U, 83 quadrupole couplings lay typically 10% from the measured ones, but small ones can be far off, and in four salts with nearly degenerate d orbitals Fe's Mössbauer splittings were mostly 1.6 to 3 times too large."}, "notes": ["The gradients are for atoms at rest. Vzz is the tensor's principal value of largest size. A coupling is the size of eQVzz/h, for the isotope's tabulated quadrupole moment Q (Stone, IAEA, INDC(NDS)-0833, 2021). A site's number counts its element's sites in the structure's order.", "Spin–orbit coupling is left out, which can move the gradients at and beside Th and Pa. In our tests it moved some heavy elements' by next to nothing, and Bi's in Bi₂Se₃ by over half.", "The gradients are those of the magnetic state, whose order, uneven filling of the orbitals or slight distortion can give a site a gradient or an asymmetry that the structure's symmetry forbids. Where it makes a site's atoms differ, the largest is given. An NQR line leaves out the hyperfine field of that order, which would split it.", "The remaining notes are on the crystal's structure and ground state.", "Few compounds of Pa have been made, so a missing competing phase is likelier than usual.", "A partly filled 5f shell has several states in r²SCAN, and a calculation can end in one that is up to 0.1 eV per atom above the lowest, with another gap and another ranking of the magnetic orders.", "r²SCAN puts the filled 5f levels of protactinium too high and the empty ones too low, so the real gap may be much wider than r²SCAN's, as it was by 1.5 to 2 eV in our tests of three dioxides.", "With spin–orbit coupling a gap in r²SCAN is usually too narrow, so it needn't be nearer the real one than the gap without.", "r²SCAN can choose the wrong magnetic order, or give one to a crystal that really has none."], "caution": "Some of these results are doubtful; see the notes after them.", "values": {"sites": {"Th1": {"Vzz_1e21_V_per_m2": -2.32, "asymmetry": 0.79, "isotope": "229Th", "quadrupole_coupling_size_MHz": 174, "highest_NQR_line_MHz": 47.7}, "Th2": {"Vzz_1e21_V_per_m2": 1.88, "asymmetry": 0.56, "isotope": "229Th", "quadrupole_coupling_size_MHz": 141, "highest_NQR_line_MHz": 40.2}, "Th3": {"Vzz_1e21_V_per_m2": -3.39, "asymmetry": 0.21, "isotope": "229Th", "quadrupole_coupling_size_MHz": 255, "highest_NQR_line_MHz": 75.8}, "Th4": {"Vzz_1e21_V_per_m2": 1.99, "asymmetry": 0.22, "isotope": "229Th", "quadrupole_coupling_size_MHz": 150, "highest_NQR_line_MHz": 44.5}, "Th5": {"Vzz_1e21_V_per_m2": 0.47, "asymmetry": 0.46, "isotope": "229Th", "quadrupole_coupling_size_MHz": 35.3, "highest_NQR_line_MHz": 10.2}, "Pa": {"Vzz_1e21_V_per_m2": null}, "O1": {"Vzz_1e21_V_per_m2": 0.38, "asymmetry": 0.76, "Vzz_axis": "at 13° to its shortest bond (to Pa)", "isotope": "17O", "quadrupole_coupling_size_MHz": 0.236, "highest_NQR_line_MHz": 0.065}, "O2": {"Vzz_1e21_V_per_m2": 0.53, "asymmetry": 0.59, "Vzz_axis": "at 84° to its shortest bond (to Th)", "isotope": "17O", "quadrupole_coupling_size_MHz": 0.329, "highest_NQR_line_MHz": 0.093}, "O3": {"Vzz_1e21_V_per_m2": 0.135, "asymmetry": 0.96, "Vzz_axis": "at 61° to its shortest bond (to Th)", "isotope": "17O", "quadrupole_coupling_size_MHz": 0.084, "highest_NQR_line_MHz": 0.022}, "O4": {"Vzz_1e21_V_per_m2": -0.122, "asymmetry": 0.87, "Vzz_axis": "at 33° to its shortest bond (to Th)", "isotope": "17O", "quadrupole_coupling_size_MHz": 0.076, "highest_NQR_line_MHz": 0.02}, "O5": {"Vzz_1e21_V_per_m2": 0.38, "asymmetry": 0.83, "Vzz_axis": "at 14° to its shortest bond (to Pa)", "isotope": "17O", "quadrupole_coupling_size_MHz": 0.234, "highest_NQR_line_MHz": 0.064}, "O6": {"Vzz_1e21_V_per_m2": 0.158, "asymmetry": 0.34, "Vzz_axis": "towards a neighbouring Th", "isotope": "17O", "quadrupole_coupling_size_MHz": 0.098, "highest_NQR_line_MHz": 0.029}, "O7": {"Vzz_1e21_V_per_m2": 0.55, "asymmetry": 0.31, "Vzz_axis": "at 63° to its shortest bond (to Th)", "isotope": "17O", "quadrupole_coupling_size_MHz": 0.34, "highest_NQR_line_MHz": 0.1}, "O8": {"Vzz_1e21_V_per_m2": 0.075, "asymmetry": 0.67, "Vzz_axis": "at 13° to its shortest bond (to Th)", "isotope": "17O", "quadrupole_coupling_size_MHz": 0.046, "highest_NQR_line_MHz": 0.013}, "O9": {"Vzz_1e21_V_per_m2": -0.13, "asymmetry": 0.87, "Vzz_axis": "at 36° to its shortest bond (to Th)", "isotope": "17O", "quadrupole_coupling_size_MHz": 0.081, "highest_NQR_line_MHz": 0.022}, "O10": {"Vzz_1e21_V_per_m2": 0.071, "asymmetry": 0.39, "Vzz_axis": "towards a neighbouring Th", "isotope": "17O", "quadrupole_coupling_size_MHz": 0.044, "highest_NQR_line_MHz": 0.013}}}, "structure": {"cell": {"a": 6.853, "b": 7.909, "c": 8.842, "alpha": 103.08, "beta": 97.5, "gamma": 106.7}, "sites": [["Th", "1a", 0, 0, 0], ["Th", "2i", 0.1992, 0.3994, 0.3994], ["Th", "2i", 0.1997, 0.8992, 0.3992], ["Th", "2i", 0.4006, 0.3012, 0.801], ["Th", "2i", 0.3994, 0.7997, 0.8004], ["Pa", "1c", 0, 0.5, 0], ["O", "2i", 0.0509, 0.2298, 0.854], ["O", "2i", 0.0517, 0.7244, 0.8499], ["O", "2i", 0.1509, 0.6751, 0.5485], ["O", "2i", 0.1494, 0.1748, 0.5508], ["O", "2i", 0.2467, 0.6211, 0.2452], ["O", "2i", 0.2484, 0.1239, 0.25], ["O", "2i", 0.3491, 0.5756, 0.9495], ["O", "2i", 0.3494, 0.0753, 0.9498], ["O", "2i", 0.451, 0.0262, 0.6499], ["O", "2i", 0.451, 0.5249, 0.6498]], "relaxed_in": "r²SCAN", "starting_structure": "a guess, made by putting other elements into another crystal's structure, and relaxing or resizing it with learned potentials"}, "ground_state": {"method": "r²SCAN", "program": "dft", "energy_above_hull_meV_per_atom": 5, "magnetic_order": "ferromagnetic", "kind_of_order_is_decided_in_this_method": false}, "notes_on_the_results": {"notes": ["In 10²¹ V/m², Vzz comes out as −5.37 (asymmetry 0.38) at Pa. That isn't given as a value, since the f shell may be partly filled, and this calculation can't be relied on for which of its orbitals are filled.", "By Löwdin's projections, O1's p orbital along the axis of Vzz holds 1.62 electrons, and the two across it 1.63 each on average; O2's p orbital along the axis of Vzz holds 1.62 electrons, and the two across it 1.63 each on average; O7's p orbital along the axis of Vzz holds 1.62 electrons, and the two across it 1.63 each on average. These counts move charge from anions to cations, so they compare only between sites with like neighbours, and to about 0.03 electron. In our tests an imbalance of under 0.2 electron followed the gradient poorly.", "We haven't compared a gradient at Th1, Th2, Th3, Th4 and Th5 with measurement, so the known error doesn't cover it.", "Where the asymmetry is near 1, Vzz's sign and axis say little.", "The remaining notes are on the crystal's structure and ground state.", "The ground state's moments on protactinium are the spins alone, without the orbital moments that spin–orbit coupling brings. The real moments on protactinium, and their order, may be quite different, or they may vanish.", "The magnetic order is undecided, since the lowest states are too close to rank with confidence."]}, "run_times": {"this_property": ["r²SCAN single point with electric field gradients (30 atoms, 120 k-points, spin-polarised): 7.2 min on 16 vCPUs (Intel Xeon).", "r²SCAN single point (30 atoms, 120 k-points, spin-polarised): 9.2 min on 16 vCPUs (Intel Xeon).", "Together these used 4.4 vCPU-hours."]}}